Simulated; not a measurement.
{"formula": "Ca2AgSbO6", "space_group": "P2_1/m", "property": "dielectric response", "method": {"name": "r²SCAN perturbation theory, at 0 K", "program": "dft", "known_error": "In our tests against measurements, in r²SCAN, electronic permittivities over 5, in transition metals' compounds, were typically 16% too high (12 crystals), and static ones under 20 in those compounds were 13% off (10, mostly measured at room temperature)."}, "notes": ["In our tests on crystals that have gaps under 1.5 eV and no Pb or Bi, the electronic permittivity was up to 40% off.", "The indices and the reflectance, at normal incidence, hold well below the gap and above the vibrations, and the polarisability is by Clausius and Mossotti's relation. A single permittivity is a mean over directions, and the single index and the reflectance follow from the mean electronic permittivity. The principal indices are listed lowest first, and the birefringence is their spread.", "Tensors have x along a and y in the plane of a and b, and a Born tensor is that of the atom at its site's listed position, with a row for each direction of the field. An element's sites are numbered in the structure's order.", "The listed frequencies are harmonic, at Γ and transverse, with each degenerate set given once. Stability away from Γ wasn't calculated.", "The values leave out spin–orbit coupling.", "The remaining notes are on the crystal's structure and ground state.", "In our tests on oxides and fluorides of Cu or Ag that is beyond divalent, the gap in r²SCAN was typically 45 to 65% narrower than HSE06's, which may itself be too wide."], "caution": "Some of these results are doubtful; see the notes after them.", "values": {"static_permittivity": 14.7, "electronic_permittivity": 6.42, "ionic_permittivity": 8.3, "refractive_index": 2.53, "principal_refractive_indices": [1.969, 2.704, 2.843], "birefringence": 0.875, "reflectance_below_the_gap": 0.188, "electronic_polarisability_Å3_per_formula_unit": 19.6, "static_permittivity_tensor": [[12.0, 0, 3.9], [0, 16.0, 0], [3.9, 0, 16.1]], "electronic_permittivity_tensor": [[4.32, 0, 1.29], [0, 7.31, 0], [1.29, 0, 7.64]], "born_charges_e": [{"site": "Ag", "mean": 2.26, "tensor": [[1.03, 0.03, 0.58], [-1.09, 2.97, -1.36], [-0.08, 0.23, 2.79]]}, {"site": "Ca1", "mean": 2.44, "tensor": [[2.44, 0, -0.04], [0, 2.38, 0], [-1.05, 0, 2.5]]}, {"site": "Ca2", "mean": 2.58, "tensor": [[2.34, 0, -0.22], [0, 2.37, 0], [0.26, 0, 3.03]]}, {"site": "Sb", "mean": 5.04, "tensor": [[5.42, -0.44, 0.23], [0.84, 5.06, 0.04], [3.23, -0.81, 4.63]]}, {"site": "O1", "mean": -2.22, "tensor": [[-1.85, 0, 0.08], [0, -3.09, 0], [-0.34, 0, -1.71]]}, {"site": "O2", "mean": -1.6, "tensor": [[-1.14, 0, 0.36], [0, -3.16, 0], [0.64, 0, -0.51]]}, {"site": "O3", "mean": -1.93, "tensor": [[-2.03, 0.03, -0.59], [-0.1, -1.32, -0.18], [-1.0, -0.13, -2.43]]}, {"site": "O4", "mean": -2.32, "tensor": [[-2.09, 0.19, 0.1], [0, -1.94, -0.24], [-0.33, -0.03, -2.93]]}], "infrared_active_frequencies_cm-1": [106, 113, 124, 130, 139, 149, 173, 182, 193, 204, 216, 231, 236, 252, 270, 288, 297, 299, 322, 331, 361, 368, 395, 446, 453, 462, 498, 598, 612, 619, 653, 660, 676], "permittivity_that_each_adds": [0.0, 0.24, 0.08, 0.0, 0.15, 0.22, 0.08, 0.02, 0.43, 0.16, 0.17, 0.52, 0.86, 0.1, 0.4, 0.85, 0.31, 0.73, 0.29, 0.08, 0.9, 0.48, 0.03, 0.0, 0.22, 0.08, 0.04, 0.02, 0.36, 0.07, 0.22, 0.12, 0.04], "other_optical_frequencies_cm-1": [150, 176, 201, 203, 224, 231, 232, 249, 286, 287, 294, 324, 327, 348, 417, 441, 451, 472, 547, 564, 580, 625, 674, 726], "highest_polar_longitudinal_frequency_cm-1": 707}, "structure": {"cell": {"a": 5.706, "b": 7.594, "c": 6.05, "beta": 102.91}, "sites": [["Ag", "2a", 0, 0, 0], ["Ca", "2e", 0.0303, 0.25, 0.5776], ["Ca", "2e", 0.5439, 0.25, 0.0445], ["Sb", "2d", 0.5, 0, 0.5], ["O", "2e", 0.5933, 0.25, 0.4437], ["O", "2e", 0.9034, 0.25, 0.9299], ["O", "4f", 0.157, 0.0415, 0.3294], ["O", "4f", 0.3776, 0.0536, 0.7668]], "relaxed_in": "r²SCAN", "starting_structure": "a calculated one from the Materials Project"}, "ground_state": {"method": "r²SCAN", "program": "dft", "energy_above_hull_meV_per_atom": 51, "magnetic_order": "none"}, "notes_on_the_results": {"notes": ["The k-mesh may be coarse for the vibrations. It wasn't refined further, since a small error in their forces would change the static permittivity by under 4%.", "The least direct gap is only 0.95 eV in r²SCAN, whose gaps are usually too narrow, so the electronic permittivity and the figures that grow with it may be too large. In our tests r²SCAN's ε∞ was 7% above measurement in GaAs, but 29% in Cu₂O, whose band edge has d states.", "Of the 8.30 that the ions add to the mean permittivity, 0.90 comes from the vibration at 361 cm⁻¹ (kinetic energy 86% O), 0.86 from that at 236 cm⁻¹ (34% O, 32% Ca, 17% Sb and 16% Ag) and 0.85 from that at 288 cm⁻¹ (67% O, 18% Ag and 15% Sb). The lowest vibration that adds 0.1 or more is at 113 cm⁻¹ (52% Ag, 25% Sb and 14% Ca), and adds 0.24. The polar vibrations' mean frequency, weighted by what each adds and taken over inverse squares, is 247 cm⁻¹.", "The lowest optical vibration's kinetic energy is 45% Ag, 33% Sb and 22% O, and the highest one's 99% O.", "The structure's symmetry forbids piezoelectricity."]}, "run_times": {"this_property": ["r²SCAN DFPT Γ-point phonons, permittivity and Born charges with their ground state (20 atoms, 90 k-points, further k-points of its own for the field's response): 2.4 min on 16 vCPUs (Intel Xeon)."]}}